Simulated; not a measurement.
{"formula": "La2MgZnTe5", "space_group": "Cmc2_1", "property": "point defect", "of": {"defect": "Zn vacancy"}, "method": {"name": "HSE06 supercell at one k-point, with the atoms held where r²SCAN+rVV10 left them after a search in PBEsol, and corrected for its size", "program": "VASP 6.6.1, with our DFT code for the band gap and the permittivities, and pydefect 0.10.1 for the correction"}, "notes": ["Charges from +2 to −2 were calculated, in a supercell of 54 atoms whose images lie 11.5 Å apart. There, at one mean-value k-point, away from Γ, VASP relaxed 27 defect structures with PBEsol, and then, with r²SCAN+rVV10, the best at each charge that the defect held. A relaxation stops, often at its first step in the second functional, once it is predicted to gain under 4 meV more in the first or 8 meV in the second, and that gain is counted. One that runs out of steps may have up to 50 meV left. The size correction (after Kumagai and Oba) uses a static permittivity of 19 to 20 by axis.", "Only the nearest neighbours are listed, so longer bonds may be left out.", "The remaining notes are on the crystal's structure and ground state.", "Without spin–orbit coupling, a narrow gap in r²SCAN+rVV10 of a compound of Sb, Te, Hg or Tl can be too wide as well as too narrow.", "With spin–orbit coupling a gap in r²SCAN+rVV10 is usually too narrow, so it needn't be nearer the real one than the gap without."], "caution": "Some of these results are doubtful; see the notes after them.", "structure": {"cell": {"a": 4.366, "b": 19.011, "c": 12.95}, "sites": [["La", "4a", 0, 0.1132, 0], ["La", "4a", 0, 0.1307, 0.3839], ["Mg", "4a", 0, 0.2025, 0.6738], ["Zn", "4a", 0, 0.4367, 0.2318], ["Te", "4a", 0, 0.0468, 0.6246], ["Te", "4a", 0, 0.2861, 0.0231], ["Te", "4a", 0, 0.3103, 0.3335], ["Te", "4a", 0, 0.3544, 0.688], ["Te", "4a", 0, 0.4977, 0.9078]], "relaxed_in": "r²SCAN+rVV10", "starting_structure": "a calculated one from the Alexandria database"}, "values": {"host_band_gap_eV": 1.37, "stable_charges": null, "transition_levels": [{"charges": "+2/0", "above_valence_band_eV": null, "below_conduction_band_eV": null}, {"charges": "0/-2", "above_valence_band_eV": 0.47, "below_conduction_band_eV": 0.9}]}, "ground_state": {"method": "r²SCAN+rVV10", "program": "our DFT code", "energy_above_hull_meV_per_atom": 21, "magnetic_order": "none"}, "notes_on_the_results": {"notes": ["VASP then ran HSE06 on five of the defect's structures and on the perfect cell, with the atoms held. Those are the states that were stable in r²SCAN or might become so, and the hybrid hasn't tested any other charge. The valence-band top is the perfect cell's highest level, moved by r²SCAN's step from its k-point to the true top, and the gap of 1.4 eV is HSE06's by our DFT code. These values leave out spin–orbit coupling, which narrows the ground state's gap by 0.20 eV.", "As the Fermi level rises through the gap, the defect's charge seems to go from +2 to 0, then −2. (+2/0) isn't settled: at a charge of +1, its electron might trap itself in so polar a crystal, and no distortion that would trap it was calculated. Whatever that state's energy, the charges +2 and 0 cross 0.07 eV above the valence-band top and 1.31 eV below the conduction-band bottom. The charge of 0 may not be stable at all, since the state at a charge of +1 may lie lower. (0/−2) lies 0.47 eV above the valence-band top and 0.90 eV below the conduction-band bottom. It takes more than one electron at once, but there the charge −1 lies 0.03 eV higher, so near that a negative U isn't shown.", "Counting from the valence-band top, the study from r²SCAN+rVV10's energies, in the same gap, has (+2/0) unsettled at 0.04 eV; (0/−2) at 0.49 eV.", "At a charge of −2, its 4 nearest Te (at first 2.60 to 2.74 Å away) move by up to 0.1 Å outwards and 0.1 Å inwards. At a charge of 0, one Te atom nearby moves 1.0 Å towards the site, and then has 1 Zn at 2.66 Å, 1 Te at 2.99 Å, 1 Mg at 3.14 Å and 1 La at 3.69 Å. At a charge of +2, one Te atom nearby moves 1.3 Å towards the site, and then has 1 Zn at 2.75 Å, 1 Te at 2.92 Å and 1 Mg at 3.04 Å, and 4 atoms have between them formed 2 Te–Te bonds of 2.92 to 2.95 Å.", "At a charge of 0 or above, the vacancy's holes can bond the anions around it in many ways. So further starting structures brought those anions together, or moved one towards the empty site. The most promising new structures, if any, were also relaxed in r²SCAN+rVV10, and count where it finds them clearly lower. A still lower one isn't ruled out. Much of the conduction-band bottom lies on La, whose 4f levels r²SCAN+rVV10 misplaces, so the defect's levels are less sure than usual."], "on_the_method": {"known_error": "This sort of defect wasn't checked systematically, but donors' levels deeper than 0.1 eV were 0.3 eV from measured ones on average, and anion vacancies' 0.5 eV."}}, "run_times": {"this_property": ["Our DFT code, r²SCAN single point, 2 runs (18 atoms): 21 s (20 k-points) and 51 s (80 k-points) on 4 vCPUs (AMD EPYC).", "Our DFT code, r²SCAN single point with band energies (18 atoms, 20 k-points, bands at 48 k-points): 22 s on 16 vCPUs (AMD EPYC).", "Our DFT code, r²SCAN single point with band energies, 2 runs (18 atoms): 28 s (60 k-points, bands at 4 k-points) and 34 s (20 k-points, bands at 16 k-points) on 4 vCPUs (AMD EPYC).", "Our DFT code, HSE06 single point with band energies (18 atoms, 48 k-points, bands at 1 k-point): 13 min on 32 vCPUs (AMD EPYC).", "Our DFT code, r²SCAN DFPT Γ-point phonons, permittivity and Born charges with their ground state (18 atoms, 81 k-points, further k-points of its own for the field's response): 5.0 min on 16 vCPUs (AMD EPYC).", "pydefect, finite-size charge corrections, 28 runs: 2 to 4 s each on 4 vCPUs, summing to 67 s.", "Its runs, timed or not, include those on the perfect crystal, and the semilocal search for the defect's structures."]}}